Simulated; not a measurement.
{"formula": "Ca3LaSn2", "space_group": "Pmc2_1", "property": "plasma frequency and Fermi velocity", "method": {"name": "r²SCAN", "program": "The DFT code and BoltzTraP2 26.3.1", "known_error": "In our tests on 28 metals, its plasma frequencies missed the measured ones by 13% in the median and were mostly too high, most of all in the magnets Fe and FeSn, at 1.7 and 2.6 times the measured."}, "notes": ["BoltzTraP2 interpolated the bands from 252 irreducible k-points. The sums over the Fermi surface are at 300 K, without spin–orbit coupling. The plasma frequency is Drude's, unscreened. All electrons are taken to have one mean free path λ, which isn't calculated. Correlations that make electrons heavier are left out.", "These are the figures of the magnetic order that is given, and can change much with that order.", "The remaining notes are on the crystal's structure and ground state.", "r²SCAN can give a metal moments that are too large, or that the real one lacks, and can choose the wrong order."], "caution": "The crystal's structure or ground state is in some doubt; see the notes after the results.", "structure": {"cell": {"a": 4.925, "b": 9.94, "c": 8.02}, "sites": [["Ca", "2a", 0, 0.0731, 0], ["Ca", "2a", 0, 0.3103, 0.3912], ["Ca", "2b", 0.5, 0.183, 0.6793], ["La", "2b", 0.5, 0.4264, 0.0801], ["Sn", "2a", 0, 0.374, 0.7916], ["Sn", "2b", 0.5, 0.1273, 0.2753]], "relaxed_in": "r²SCAN", "starting_structure": "a calculated one from the Alexandria database"}, "values": {"plasma_frequency_eV": 1.29, "rms_fermi_velocity_1e5_m_per_s": 2.2, "resistivity_times_mean_free_path_1e-16_ohm_m2": 70.1, "lowest_plasma_frequency_eV": 0.99, "highest_plasma_frequency_eV": 1.46, "resistivity_times_mean_free_path_along_best_axis_1e-16_ohm_m2": 56.7, "resistivity_times_mean_free_path_along_worst_axis_1e-16_ohm_m2": 106, "spin_polarisation_of_current_percent": 75}, "ground_state": {"method": "r²SCAN", "program": "dft", "energy_above_hull_meV_per_atom": 27, "magnetic_order": "ferromagnetic"}, "notes_on_the_results": {"notes": ["The plasma frequency is 1.46 eV along b, 1.38 along a and 0.99 along c, with a root mean square of 1.29.", "The resistivity times λ is 56.7 × 10⁻¹⁶ Ω m² along b, 63.4 along a and 106 along c, with a harmonic mean of 70.1.", "The mean plasma frequency is 1.21 eV for the majority spin and 0.45 eV for the minority spin, which add in squares. In these sums the two spins have 0.41 and 0.02 states per eV and atom, with root-mean-square velocities of 2.11 and 3.56 × 10⁵ m/s. With one relaxation time, the current's spin polarisation is 75%, in favour of the majority spin.", "The remaining notes are on the crystal's structure and ground state.", "The crystal's relaxation moved far from the starting structure."]}, "run_times": {"this_property": ["r²SCAN single point with band energies, 5 runs (12 atoms, 240 k-points, spin-polarised): from 64 s (bands at 45 k-points) to 2.3 min (bands at 320 k-points) on 16 vCPUs (AMD EPYC), summing to 8.9 min.", "BoltzTraP2, band interpolation and Boltzmann transport, 3 runs (12 atoms): from 3 s (8 bands, 45 irreducible k-points) to 4 s (9 bands, 252 irreducible k-points) on 4 vCPUs (AMD EPYC), summing to 10 s.", "Together these used 2.4 vCPU-hours."]}}